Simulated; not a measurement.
{"formula": "La2Ir4InSi3", "space_group": "P-4m2", "property": "Mössbauer parameters", "of": {"nucleus": "193Ir"}, "method": {"name": "r²SCAN", "program": "dft", "known_error": "These runs use's own PAW data, which differ from the ground state's."}, "notes": ["Spin–orbit coupling is left out, which can move the gradients at and beside Ir and In. In our tests it moved some heavy elements' by next to nothing, and Bi's in Bi₂Se₃ by over half."], "structure": {"cell": {"a": 4.225, "c": 10.384}, "sites": [["La", "2g", 0, 0.5, 0.2474], ["Ir", "1a", 0, 0, 0], ["Ir", "1b", 0.5, 0.5, 0], ["Ir", "2g", 0, 0.5, 0.65], ["In", "1c", 0.5, 0.5, 0.5], ["Si", "1d", 0, 0, 0.5], ["Si", "2g", 0, 0.5, 0.8793]], "relaxed_in": "r²SCAN", "starting_structure": "a guess, made by putting other elements into a known structure and scaling its cell"}, "values": {"sites": {"Ir1": {"isomer_shift_mm_per_s": -0.01, "quadrupole_splitting_mm_per_s": 1.37, "Vzz_1e21_V_per_m2": 8.91, "asymmetry": 0, "Vzz_axis": "along c"}, "Ir2": {"isomer_shift_mm_per_s": -0.02, "quadrupole_splitting_mm_per_s": 1.38, "Vzz_1e21_V_per_m2": 8.93, "asymmetry": 0, "Vzz_axis": "along c"}, "Ir3": {"isomer_shift_mm_per_s": 1.05, "quadrupole_splitting_mm_per_s": 2.55, "Vzz_1e21_V_per_m2": 16.3, "asymmetry": 0.33, "Vzz_axis": "at right angles to c"}}, "mean_isomer_shift_mm_per_s": 0.52}, "ground_state": {"method": "r²SCAN", "program": "dft", "energy_above_hull_meV_per_atom": 75, "magnetic_order": "none"}, "notes_on_the_results": {"notes": ["The parameters are for atoms at rest. Velocities are for the γ ray of 73 keV. The splitting has the sign of eQVzz, for the ground level's tabulated quadrupole moment Q of +751 mb (Stone, IAEA, INDC(NDS)-0833, 2021). A site's number counts its element's sites in the structure's order.", "By Löwdin's projections in the DFT code, Ir1's d orbitals hold 8.08 electrons, and dxy + dx²−y² − (dxz + dyz)/2 − dz² is −0.24, with z along the axis of Vzz; Ir2's d orbitals hold 8.08 electrons, and dxy + dx²−y² − (dxz + dyz)/2 − dz² is −0.22, with z along the axis of Vzz; Ir3's d orbitals hold 8.16 electrons, and dxy + dx²−y² − (dxz + dyz)/2 − dz² is −0.06, with z along the axis of Vzz. These counts move charge from anions to cations, so they compare only between sites with like neighbours, and to about 0.03 electron. A positive imbalance makes Vzz more positive, but uneven p orbitals, which aren't counted, often outweigh it.", "The isomer shift is against Ir metal, from the density at the nucleus by a straight line that is fitted to the measured shifts of 7 sites. So few sites make the known error itself unsure, and five of them are complex ions, which we calculated in salts of our own choice."]}, "run_times": {"this_property": ["r²SCAN single point with electric field gradients (10 atoms, 2,250 k-points): 3.1 min on 4 vCPUs (Intel Xeon).", "r²SCAN single point with electric field gradients on a coarser k-mesh as a check (10 atoms, 968 k-points): 95 s on 4 vCPUs (Intel Xeon).", "r²SCAN single point (10 atoms, 486 k-points): 25 s on 4 vCPUs (AMD EPYC).", "Together these used 20 vCPU-minutes."]}}